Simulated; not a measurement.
{"material": "Pb(001) on NiSi(210) (MnP structure)", "family": "metal films on silicides and a germanide", "design": {"metal": "Pb(001)", "substrate": "NiSi(210)"}, "interface": "Pb(001) on NiSi(210) (MnP structure)", "metal_structure": "fcc", "model": "A clean film on a clean face, at 0 K. It is strained to a common cell with at least six of its atoms to a layer, and never to a smaller one or a multiple of that, even where the two lattices match, so it usually meets the face at many different sites. The work of adhesion is the work to part them, or twice the metal's surface energy if that is less. The contact angle follows from it by the Young–Dupré equation.", "method": "r²SCAN+rVV10 with PAW at 450 eV, in the DFT code. The learned potential PET-MAD searched for the face's reconstruction and the film's placing, and DFT relaxed the lowest that it found, with the ceramic's lower half held and the film's outer layers rigid. There is no dipole correction. Each material's crystal and surface energy, and an insulator's band edges, were calculated once beforehand, and aren't among this design's timed runs.", "check_against_measurements": {"summary": "No measurement of wetting was found for these crystals, so the values are unchecked. On insulating oxides and halides, the same method's changes were 0.73 J/m² off, against 0.84 for predicting none.", "properties": {}}, "caution": "Some of these results are doubtful; see the notes after them.", "work_of_adhesion_J_per_m2": 0.93, "work_to_part_J_per_m2": 1.51, "work_to_part_before_sides_relax_J_per_m2": 2.19, "work_to_part_by_PET_MAD_J_per_m2": 1.22, "given_back_as_sides_relax_J_per_m2": {"film": 0.59, "ceramic": 0.1}, "contact_angle_degrees": 0, "metal_surface_energy_J_per_m2": 0.47, "ceramic_surface_energy_mean_of_both_faces_J_per_m2": 2.23, "first_layer_above_highest_ceramic_atom_angstrom": 1.88, "first_layer_to_nearest_ceramic_atom": {"Pb–Si": {"least_angstrom": 2.75, "mean_angstrom": 3.0, "film_atoms": 12, "film_atoms_near_the_least": 7, "near_means_within_angstrom": 0.35}, "Pb–Ni": {"least_angstrom": 2.69, "mean_angstrom": 2.78, "film_atoms": 12, "film_atoms_near_the_least": 12, "near_means_within_angstrom": 0.35}}, "in_the_top_angstrom_of_a_cell_of_the_bare_face": "2 Si and 2 Ni", "area_angstrom2": 139.9, "film_principal_strains": [0.0114, -0.0607], "angle_as_laid_between_film_shortest_in_plane_bond_and_face_shortest_repeat_degrees": 37.1, "k_mesh": [3, 2, 1], "crystals": ["NiSi is indexed in Pnma, with a = 5.106 Å, b = 3.337 Å, c = 5.549 Å, as DFT relaxed it. It started from the Crystallography Open Database's entry 2300558, which PET-MAD relaxed first."], "structure_relaxed_by_PET_MAD": {"cell_angstrom": [[-8.403, 5.549, 0.0], [-8.403, -11.098, 0.0], [0.0, 0.0, 30.666]], "elements": ["Si", "Si", "Si", "Si", "Si", "Si", "Ni", "Ni", "Ni", "Ni", "Ni", "Ni", "Ni", "Ni", "Ni", "Ni", "Ni", "Ni", "Si", "Si", "Si", "Si", "Si", "Si", "Si", "Si", "Si", "Si", "Si", "Si", "Ni", "Ni", "Ni", "Ni", "Ni", "Ni", "Ni", "Ni", "Ni", "Ni", "Ni", "Ni", "Si", "Si", "Si", "Si", "Si", "Si", "Si", "Si", "Si", "Si", "Si", "Si", "Ni", "Ni", "Ni", "Ni", "Ni", "Ni", "Ni", "Ni", "Ni", "Ni", "Ni", "Ni", "Si", "Si", "Si", "Si", "Si", "Si", "Si", "Si", "Si", "Si", "Si", "Si", "Ni", "Ni", "Ni", "Ni", "Ni", "Ni", "Ni", "Ni", "Ni", "Ni", "Ni", "Ni", "Si", "Si", "Si", "Si", "Si", "Si", "Si", "Si", "Si", "Si", "Si", "Si", "Ni", "Ni", "Ni", "Ni", "Ni", "Ni", "Ni", "Ni", "Ni", "Ni", "Ni", "Ni", "Si", "Si", "Si", "Si", "Si", "Si", "Pb", "Pb", "Pb", "Pb", "Pb", "Pb", "Pb", "Pb", "Pb", "Pb", "Pb", "Pb", "Pb", "Pb", "Pb", "Pb", "Pb", "Pb", "Pb", "Pb", "Pb", "Pb", "Pb", "Pb", "Pb", "Pb", "Pb", "Pb", "Pb", "Pb", "Pb", "Pb", "Pb", "Pb", "Pb", "Pb", "Pb", "Pb", "Pb", "Pb", "Pb", "Pb", "Pb", "Pb", "Pb", "Pb", "Pb", "Pb"], "positions_angstrom": [[-11.058, -3.52, 5.5], [-11.058, -9.069, 5.5], [-11.058, 2.029, 5.5], [-15.26, -4.805, 5.5], [-6.857, 0.744, 5.5], [-6.857, -4.805, 5.5], [-13.059, -4.523, 5.808], [-4.656, 1.026, 5.808], [-4.656, -4.523, 5.808], [-8.858, -3.802, 5.809], [-8.858, -9.351, 5.809], [-8.858, 1.747, 5.809], [-5.926, -6.468, 6.818], [-14.329, -6.468, 6.818], [-5.926, -0.919, 6.818], [-10.128, -1.857, 6.818], [-10.128, -7.406, 6.818], [-1.725, -1.857, 6.818], [-7.805, -7.725, 6.86], [-7.805, 3.372, 6.86], [-7.805, -2.176, 6.86], [-12.006, -0.599, 6.86], [-12.006, -6.148, 6.86], [-3.604, -0.599, 6.86], [-13.883, -3.147, 7.312], [-5.48, 2.402, 7.312], [-5.48, -3.147, 7.312], [-9.682, -5.179, 7.312], [-1.278, 0.37, 7.312], [-9.682, 0.37, 7.312], [-15.767, -4.486, 7.772], [-7.364, 1.062, 7.772], [-7.364, -4.486, 7.772], [-11.566, -3.838, 7.771], [-3.162, 1.711, 7.771], [-3.162, -3.838, 7.771], [-8.595, -1.046, 8.78], [-8.595, -6.595, 8.78], [-8.595, 4.503, 8.78], [-12.796, -1.729, 8.78], [-12.796, -7.278, 8.78], [-4.393, -1.729, 8.78], [-10.498, -2.312, 9.03], [-10.498, -7.86, 9.03], [-2.095, -2.312, 9.03], [-6.296, -6.013, 9.03], [-14.699, -6.013, 9.03], [-6.296, -0.464, 9.03], [-8.058, -8.788, 9.457], [-8.058, 2.309, 9.457], [-8.058, -3.24, 9.457], [-12.26, -5.084, 9.457], [-3.857, 0.465, 9.457], [-3.857, -5.084, 9.457], [-9.962, -4.504, 9.715], [-9.962, -10.053, 9.715], [-9.962, 1.045, 9.715], [-14.164, -3.82, 9.715], [-5.76, 1.729, 9.715], [-5.76, -3.82, 9.715], [-11.234, -1.053, 10.828], [-11.24, -6.596, 10.827], [-2.838, -1.044, 10.847], [-7.04, -7.28, 10.841], [-7.036, 3.824, 10.833], [-7.036, -1.724, 10.821], [-13.121, -2.347, 11.062], [-13.118, -7.896, 11.056], [-4.707, -2.348, 11.034], [-8.913, -0.424, 11.056], [-8.912, -5.975, 11.035], [-0.514, -0.426, 11.06], [-10.67, -3.24, 11.492], [-10.672, -8.789, 11.487], [-10.66, 2.318, 11.481], [-14.872, -5.079, 11.499], [-6.467, 0.464, 11.481], [-6.459, -5.092, 11.484], [-12.576, -4.502, 11.76], [-4.17, 1.036, 11.762], [-4.146, -4.528, 11.722], [-8.362, -3.806, 11.725], [-8.375, -9.363, 11.768], [-8.367, 1.736, 11.759], [-5.405, -6.61, 12.784], [-13.788, -6.6, 12.788], [-5.393, -1.069, 12.757], [-9.586, -1.722, 12.773], [-9.589, -7.254, 12.753], [-9.592, 3.826, 12.786], [-7.333, -7.889, 13.223], [-7.326, 3.222, 13.189], [-7.33, -2.336, 13.153], [-11.525, -0.444, 13.176], [-11.526, -5.967, 13.175], [-3.151, -0.433, 13.253], [-13.378, -3.313, 13.621], [-4.944, 2.268, 13.576], [-4.972, -3.339, 13.473], [-9.158, -5.002, 13.51], [-9.193, -10.6, 13.574], [-9.158, 0.525, 13.592], [-15.266, -4.561, 13.773], [-6.838, 1.005, 13.739], [-6.866, -4.55, 13.728], [-11.051, -3.735, 13.761], [-11.054, -9.307, 13.734], [-11.048, 1.767, 13.73], [-8.196, -6.51, 14.871], [-8.195, 4.488, 14.894], [-8.142, -1.046, 14.845], [-12.407, -1.704, 14.864], [-12.33, -7.277, 14.876], [-4.049, -1.858, 14.833], [-10.205, -2.003, 14.991], [-10.066, -7.686, 14.959], [-1.832, -2.082, 14.968], [-5.975, -6.193, 15.01], [-14.366, -6.228, 14.998], [-5.924, -0.619, 14.981], [-21.094, -6.579, 17.396], [-19.843, -3.768, 16.737], [-16.295, -0.714, 17.568], [-23.534, -8.808, 16.192], [-17.72, -7.001, 17.566], [-16.274, -4.0, 16.278], [-13.215, -2.334, 17.369], [-20.148, -10.278, 16.239], [-23.834, -3.484, 16.236], [-21.645, -1.13, 17.568], [-19.131, 0.563, 16.171], [-25.742, -6.484, 17.456], [-23.335, -6.804, 19.804], [-21.69, -3.845, 19.785], [-18.778, -1.738, 19.45], [-17.299, 1.893, 19.479], [-20.18, -8.518, 19.911], [-18.466, -5.02, 20.04], [-15.534, -3.168, 19.742], [-14.184, 0.3, 19.837], [-17.05, -9.608, 19.664], [-15.38, -6.71, 19.988], [-12.279, -4.434, 19.808], [-11.209, -1.142, 19.758], [-20.659, -5.716, 22.689], [-18.558, -2.942, 22.689], [-16.457, -0.167, 22.689], [-22.76, -8.491, 22.689], [-17.858, -7.566, 22.689], [-15.757, -4.791, 22.689], [-13.656, -2.017, 22.689], [-19.959, -10.34, 22.689], [-23.46, -3.867, 22.689], [-21.359, -1.092, 22.689], [-19.258, 1.682, 22.689], [-25.561, -6.641, 22.689], [-23.11, -6.179, 25.166], [-21.009, -3.404, 25.166], [-18.908, -0.63, 25.166], [-16.808, 2.145, 25.166], [-20.309, -8.028, 25.166], [-18.208, -5.254, 25.166], [-16.107, -2.479, 25.166], [-14.007, 0.295, 25.166], [-17.508, -9.878, 25.166], [-15.407, -7.103, 25.166], [-13.306, -4.329, 25.166], [-11.206, -1.554, 25.166]]}, "structure_relaxed_by_DFT": {"cell_angstrom": [[-8.403, 5.549, 0.0], [-8.403, -11.098, 0.0], [0.0, 0.0, 30.666]], "elements": ["Si", "Si", "Si", "Si", "Si", "Si", "Ni", "Ni", "Ni", "Ni", "Ni", "Ni", "Ni", "Ni", "Ni", "Ni", "Ni", "Ni", "Si", "Si", "Si", "Si", "Si", "Si", "Si", "Si", "Si", "Si", "Si", "Si", "Ni", "Ni", "Ni", "Ni", "Ni", "Ni", "Ni", "Ni", "Ni", "Ni", "Ni", "Ni", "Si", "Si", "Si", "Si", "Si", "Si", "Si", "Si", "Si", "Si", "Si", "Si", "Ni", "Ni", "Ni", "Ni", "Ni", "Ni", "Ni", "Ni", "Ni", "Ni", "Ni", "Ni", "Si", "Si", "Si", "Si", "Si", "Si", "Si", "Si", "Si", "Si", "Si", "Si", "Ni", "Ni", "Ni", "Ni", "Ni", "Ni", "Ni", "Ni", "Ni", "Ni", "Ni", "Ni", "Si", "Si", "Si", "Si", "Si", "Si", "Si", "Si", "Si", "Si", "Si", "Si", "Ni", "Ni", "Ni", "Ni", "Ni", "Ni", "Ni", "Ni", "Ni", "Ni", "Ni", "Ni", "Si", "Si", "Si", "Si", "Si", "Si", "Pb", "Pb", "Pb", "Pb", "Pb", "Pb", "Pb", "Pb", "Pb", "Pb", "Pb", "Pb", "Pb", "Pb", "Pb", "Pb", "Pb", "Pb", "Pb", "Pb", "Pb", "Pb", "Pb", "Pb", "Pb", "Pb", "Pb", "Pb", "Pb", "Pb", "Pb", "Pb", "Pb", "Pb", "Pb", "Pb", "Pb", "Pb", "Pb", "Pb", "Pb", "Pb", "Pb", "Pb", "Pb", "Pb", "Pb", "Pb"], "positions_angstrom": [[-11.058, -3.52, 5.5], [-11.058, -9.069, 5.5], [-11.058, 2.029, 5.5], [-15.26, -4.805, 5.5], [-6.857, 0.744, 5.5], [-6.857, -4.805, 5.5], [-13.059, -4.523, 5.808], [-4.656, 1.026, 5.808], [-4.656, -4.523, 5.808], [-8.858, -3.802, 5.809], [-8.858, -9.351, 5.809], [-8.858, 1.747, 5.809], [-5.926, -6.468, 6.818], [-14.329, -6.468, 6.818], [-5.926, -0.919, 6.818], [-10.128, -1.857, 6.818], [-10.128, -7.406, 6.818], [-1.725, -1.857, 6.818], [-7.805, -7.725, 6.86], [-7.805, 3.372, 6.86], [-7.805, -2.176, 6.86], [-12.006, -0.599, 6.86], [-12.006, -6.148, 6.86], [-3.604, -0.599, 6.86], [-13.883, -3.147, 7.312], [-5.48, 2.402, 7.312], [-5.48, -3.147, 7.312], [-9.682, -5.179, 7.312], [-1.278, 0.37, 7.312], [-9.682, 0.37, 7.312], [-15.767, -4.486, 7.772], [-7.364, 1.062, 7.772], [-7.364, -4.486, 7.772], [-11.566, -3.838, 7.771], [-3.162, 1.711, 7.771], [-3.162, -3.838, 7.771], [-8.595, -1.046, 8.78], [-8.595, -6.595, 8.78], [-8.595, 4.503, 8.78], [-12.796, -1.729, 8.78], [-12.796, -7.278, 8.78], [-4.393, -1.729, 8.78], [-10.498, -2.312, 9.03], [-10.498, -7.86, 9.03], [-2.095, -2.312, 9.03], [-6.296, -6.013, 9.03], [-14.699, -6.013, 9.03], [-6.296, -0.464, 9.03], [-8.058, -8.788, 9.457], [-8.058, 2.309, 9.457], [-8.058, -3.24, 9.457], [-12.26, -5.084, 9.457], [-3.857, 0.465, 9.457], [-3.857, -5.084, 9.457], [-9.962, -4.504, 9.715], [-9.962, -10.053, 9.715], [-9.962, 1.045, 9.715], [-14.164, -3.82, 9.715], [-5.76, 1.729, 9.715], [-5.76, -3.82, 9.715], [-11.234, -1.044, 10.83], [-11.24, -6.591, 10.827], [-2.84, -1.038, 10.847], [-7.039, -7.286, 10.841], [-7.035, 3.814, 10.833], [-7.036, -1.733, 10.824], [-13.113, -2.358, 11.049], [-13.114, -7.9, 11.04], [-4.706, -2.355, 11.022], [-8.913, -0.42, 11.045], [-8.906, -5.965, 11.017], [-0.508, -0.425, 11.039], [-10.673, -3.231, 11.486], [-10.675, -8.789, 11.475], [-10.668, 2.317, 11.472], [-14.871, -5.091, 11.481], [-6.474, 0.459, 11.468], [-6.463, -5.098, 11.477], [-12.569, -4.513, 11.746], [-4.178, 1.036, 11.745], [-4.154, -4.532, 11.721], [-8.366, -3.802, 11.724], [-8.37, -9.364, 11.741], [-8.367, 1.741, 11.744], [-5.397, -6.619, 12.762], [-13.775, -6.6, 12.763], [-5.398, -1.072, 12.733], [-9.584, -1.718, 12.764], [-9.574, -7.258, 12.716], [-9.585, 3.825, 12.752], [-7.309, -7.912, 13.201], [-7.312, 3.212, 13.18], [-7.317, -2.357, 13.157], [-11.506, -0.43, 13.174], [-11.512, -5.968, 13.177], [-3.135, -0.415, 13.225], [-13.359, -3.303, 13.608], [-4.933, 2.281, 13.576], [-4.95, -3.322, 13.483], [-9.142, -5.024, 13.51], [-9.18, -10.611, 13.56], [-9.139, 0.516, 13.585], [-15.248, -4.57, 13.727], [-6.818, 1.001, 13.707], [-6.838, -4.565, 13.706], [-11.029, -3.742, 13.737], [-11.036, -9.297, 13.696], [-11.022, 1.779, 13.713], [-8.164, -6.553, 14.824], [-8.183, 4.478, 14.852], [-8.137, -1.068, 14.82], [-12.384, -1.696, 14.838], [-12.339, -7.272, 14.865], [-4.031, -1.803, 14.78], [-10.186, -2.032, 14.986], [-10.084, -7.645, 14.912], [-1.835, -2.049, 14.938], [-5.949, -6.191, 14.989], [-14.365, -6.222, 14.964], [-5.926, -0.622, 14.956], [-21.061, -6.359, 17.316], [-19.685, -3.592, 16.882], [-16.206, -0.615, 17.496], [-23.38, -8.782, 16.152], [-17.701, -6.966, 17.482], [-16.225, -3.912, 16.211], [-13.163, -2.351, 17.327], [-20.016, -10.313, 16.205], [-23.728, -3.454, 16.192], [-21.697, -1.044, 17.542], [-19.082, 0.565, 16.155], [-25.664, -6.463, 17.424], [-23.397, -6.383, 19.797], [-21.418, -3.652, 19.838], [-18.695, -1.605, 19.356], [-17.027, 1.956, 19.418], [-20.408, -8.236, 19.925], [-18.301, -4.935, 19.92], [-15.466, -3.031, 19.658], [-13.936, 0.167, 19.704], [-17.431, -9.541, 19.603], [-15.446, -6.988, 19.957], [-12.337, -4.47, 19.746], [-11.095, -1.426, 19.708], [-20.642, -5.74, 22.495], [-18.541, -2.966, 22.495], [-16.44, -0.191, 22.495], [-22.743, -8.515, 22.495], [-17.841, -7.59, 22.495], [-15.74, -4.816, 22.495], [-13.639, -2.041, 22.495], [-19.942, -10.364, 22.495], [-23.443, -3.891, 22.495], [-21.342, -1.116, 22.495], [-19.241, 1.658, 22.495], [-25.544, -6.665, 22.495], [-23.093, -6.203, 24.972], [-20.992, -3.428, 24.972], [-18.891, -0.654, 24.972], [-16.79, 2.121, 24.972], [-20.292, -8.052, 24.972], [-18.191, -5.278, 24.972], [-16.09, -2.504, 24.972], [-13.99, 0.271, 24.972], [-17.491, -9.902, 24.972], [-15.39, -7.128, 24.972], [-13.289, -4.353, 24.972], [-11.188, -1.579, 24.972]]}, "work_of_adhesion_is_capped": "The calculated work to part is larger than the metal's own work of cohesion, so the work of adhesion is the latter. The work to part is the interface's, and a margin of under about 0.1 J/m² doesn't settle which would break first.", "notes_on_the_results": {"warnings": ["The first layer's atoms have moved sideways against one another by 0.7 Å in rms, so that layer has turned or rearranged under the rest of the film, and the results are for that structure. In PET-MAD this placing takes 1.22 J/m² to part, against a median of 1.22 for all 16.", "In every placing that PET-MAD tried, some atom left its layer, so this interface is not abrupt."]}, "run_times": ["search of a film's placings with PET-MAD (168 atoms): 212 s on 16 vCPUs (AMD EPYC).", "r²SCAN+rVV10 relaxation of a slab, 6 runs (48 to 168 atoms): 51 to 711 s each on 16 vCPUs (AMD EPYC, Intel Xeon)."]}